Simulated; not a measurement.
{"film": "amorphous In–Ga–Zn oxide (In:Ga:Zn = 1:1:2)", "defect": "one F in place of an O", "series": "F atoms in place of O in amorphous In–Ga–Zn oxide (In:Ga:Zn = 1:1:2), from site to site", "method": "Plane-wave PAW DFT in our DFT code, at the one k-point (¼, ¼, ¼) and at the film's own fixed lattice. r²SCAN found the structures, with the middle of a smooth cutoff at 330 eV in the searches and then at 540 eV. HSE06, DD-PBE0 and HISS are single points at those structures, at 510 eV. DD-PBE0 has 1/ε∞ = 0.28 of exact exchange, by the film's calculated ε∞, and HISS is a double range-separated hybrid. An even number of electrons was relaxed without spin, and then tested for a lower magnetic state in r²SCAN, but not in the hybrids. \"HSE06, relaxed\" is no single point, but has each structure converged again in HSE06. At each charge DFT relaxed starting structures about the site. Where a first round of those gave a form of the wanted sort, with an even number of electrons, a learned potential proposed more. The lowest form of that sort was taken, which needn't be the lowest in the cell. Where hops were searched, it then settled, step by step, into any lower minimum that it reaches with its charge kept, either over less than 0.2 eV or, if that minimum is no hop away, by a way no higher than its lowest hop. The film wasn't annealed about it. At +1 it's the ion F⁻ at the chosen O's site, or within 2.5 Å of it. At −1, r²SCAN searched for a form that traps two further electrons on metals, of which one lies within 4.2 Å of that site or of the ion. Where there is none, or the level (+1/−1) lies over the conduction edge, it's a shallow donor as far as this search shows, and any such trap is at most metastable. Its starts had the ion at or beside its site, so that form and level are for an ion that has had no time to diffuse away. Parting into a neutral vacancy and a distant ion is often lower, and is estimated apart, where both were calculated. That adds the vacancy's formation energy to that of the added ion that is its cell's lowest in r²SCAN, with no interaction or barrier. Charge 0 wasn't searched, since all three traps of one electron that we tested gave it to the band in a larger cell. A formation energy has the Fermi level at the same method's conduction edge, counts F from ½F₂ and O from ½O₂ at rest, and has Kumagai and Oba's correction for a charge's images. A level (q/q′) is the Fermi level at which those charges' lowest forms tie. Unless they say otherwise, levels are counted from the same method's conduction edge in the perfect cell, with its atoms at rest, so a positive one is in the band. The valence edge is that cell's highest filled level, and a level under it means that the holes would rather be in the band. Two charges' forms may lie at different places, and what is calculated from both then includes the energy of that move. The edges are from a 2×2×2 mesh through Γ. Electrons that spread over more than a quarter of the atoms are the band's, and give no value. Atoms' charges and spins, lengths and harmonic wavenumbers are r²SCAN's, the last with all but the defect's own atoms held. A free energy adds the ideal gases, those atoms' modes and an O₂'s spin states, less the chosen O's three modes for each O of the film that those atoms include or replace, and no other change in the film's vibrations or edges. To see whether the glass itself had relaxed, each of r²SCAN's forms was undone and relaxed, which can miss a gain. A form one hop away wasn't, and may include one. It's the end of a hop that was recorded, and others may end lower. In, Ga and Zn count as bonded to O, F or N within 2.65, 2.35 and 2.5 Å, and to Cl within 0.35 more. Two anions are bonded within 2.1 Å, or 2.3 with Cl. A metal's count of O leaves out an added O₂. Its bond to O is broken or made if it passes that length by 0.15 Å on both sides. Coordinates are in Å from the middle of the defect's anions, or from the O that has most of a lone hole, as are a form's distances to the chosen site and to other forms. The film's change leaves out any atom that is added or taken out, with its bonds.", "film's_making": "The film is modelled by 8 cubic, periodic and stoichiometric cells of 162 atoms, with no surface and no hydrogen of their own. A learned potential cooled each from a melt, at 30 K/ps from 1,900 to 700 K, at no pressure. Most compositions were cooled more slowly, but those like this one then tend to crystallise. r²SCAN relaxed the cells to zero pressure, though a cube keeps a shear stress of about 1 GPa, and aged them: it put a vacancy (neutral, and +2) or a proton at each O, or a hydride beside each metal atom, relaxed, undid that and relaxed again, and kept any form that was over 0.04 eV lower with no O–O or metal–metal bond. A wider search can still find lower ones. A sputtered or ALD film isn't made so, and its structure may differ.", "known_errors": "At 30 sites of ten such defects in three compositions, r²SCAN's search was repeated with up to twice the starts and other random shakes. Of their 55 forms, 51 kept their energy within 0.05 eV. The other four differed by 0.3 to 0.5 eV (20 to 35% of r²SCAN's mean gap), two each way, so a search can miss a lower form. The two that fell were among the five traps beside F or Cl, so the level (+1/−1) may well be too high, there by 0.15 eV. In cells four times as large, relaxed again in r²SCAN at the lower cutoff and with no new search, 55 formation energies moved by 0.13 eV, and 39 levels by 0.12 (root mean squares; both about 9% of that gap). Those of charged added O, of two holes and of two trapped electrons moved by up to 0.5. At the same structures, 16 r²SCAN levels differed in VASP by 0.04 eV, and 47 formation energies by 0.08 (root mean squares; 3 and 6% of that gap). From each method's conduction edge, 27 two-electron levels of added O, and of N, F or Cl in an O's place, lay on average 0.60 eV higher in r²SCAN than in the RPA with G₀W₀'s edge, and 0.42 higher in HSE06 (20 and 14% of G₀W₀'s gap). DD-PBE0's and HISS's differed from the RPA's by 2 and 4% of it (root mean squares).", "lab_check": "No energy or level of this defect in an amorphous film was compared with a measurement, so those and their trends with composition are unchecked. In crystals, the enthalpies of making ZnF₂ and GaF₃ from their metals' oxides and F₂, with O₂ given off, were compared with measured ones, at 298 K and with r²SCAN's harmonic modes. HSE06's were 2.5% off (0.05 eV for each F; a root mean square), within our bar of 0.2 eV, r²SCAN's and DD-PBE0's 3%, and HISS's 6%. In crystalline In₂O₃ and ZnO, r²SCAN's search found no form that traps further electrons. That agrees with measured films of In₂O₃ and (Mg,Zn)O, in which F is a shallow donor, though most of their F gives no carrier. HSE06's gap of amorphous InGaZnO₄ is 21% under measured ones, and DD-PBE0's and HISS's are 8 to 9% over.", "cell": {"atoms": "In18 Ga18 Zn36 O90", "side_Å": 12.61, "film's_density_g/cm³": 5.67}, "site": "cell 3, site 120 (InZn2), an O that was chosen at random, apart from its cell's others", "that_O_in_the_perfect_film": {"its_metals_(and_how_many_O_each_has)": "Zn at 1.88 Å (4 O), Zn at 1.88 Å (4 O), In at 2.08 Å (5 O)", "Bader_charge_e": -1.27, "electron's_potential_energy_over_the_mean_at_O_eV": 0.44, "atoms_within_3.5_Å_of_it_xyz": "O 0.00 0.00 0.00; Zn -0.05 -1.86 -0.25; Zn -1.11 1.49 -0.28; In 0.52 0.39 1.98; O -1.08 1.86 1.69; O 2.39 0.92 -1.23; Zn 1.03 0.51 -2.62; O 2.36 -0.61 1.64; O 1.79 -2.12 -1.07; Zn 2.94 -0.71 -0.19; O 0.24 3.02 -0.70; Ga 1.95 2.42 -0.28; O -1.78 -2.42 -0.90; O 1.73 2.19 1.54; O -0.19 -0.94 -3.06; O -1.54 -1.92 2.27"}, "cell's_gap_eV": {"r²SCAN": 1.29, "HSE06": 2.4, "DD-PBE0": 3.38, "HISS": 3.33, "HSE06, relaxed": 2.46}, "calculated_static_permittivity_in_the_correction": 11.5, "charges": [{"charge": "+1", "starting_structures": "26", "it_is": "a fluoride ion", "its_anions": [{"atom": "F", "its_metals_(and_how_many_O_each_has)": "Zn at 1.98 Å (3 O), In at 2.20 Å (5 O)", "Bader_charge_e": -0.79}], "from_the_chosen_site_Å": 0.19, "film's_change": {"furthest_move": "Zn by 1.20 Å", "move_over_0.5_Å": "2 Zn", "bonds_broken": "3 Zn–O", "bonds_made": "1 In–O, 1 Ga–O and 4 Zn–O"}, "atoms_within_3.5_Å_xyz": "F 0.00 0.00 0.00; Zn -1.04 1.69 -0.11; In 0.31 0.01 2.18; Zn -0.01 -2.31 -1.18; O -0.99 1.73 1.84; O 2.38 0.96 -1.06; Zn 1.08 0.62 -2.52; O -1.80 -2.15 -0.79; O 2.27 -0.66 1.81; Zn 2.91 -0.66 0.00; O -0.11 -0.90 -2.84; O 1.89 -2.12 -0.97; O 0.31 3.09 -0.55; Ga 2.00 2.47 -0.09; O -1.31 -1.56 2.44; O 1.74 2.17 1.70", "its_own_atoms'_wavenumbers_cm⁻¹": [350, 288, 190], "formation_energy_eV": {"r²SCAN": -1.35, "HSE06": -1.05, "DD-PBE0": -0.62, "HISS": -0.54, "HSE06, relaxed": -0.98}, "of_which_the_images'_correction_in_r²SCAN_eV": 0.12, "to_add_for_a_free_energy_eV": {"against": "1 bar of F₂ and 0.2 bar of O₂"}}, {"charge": "−1", "starting_structures": "48, of which 38 shared their charge with a band, or had no bond to hold it", "it_is": "a fluoride ion, with two electrons trapped near it", "its_anions": [{"atom": "F", "its_metals_(and_how_many_O_each_has)": "Zn at 1.96 Å (3 O), In at 2.19 Å (4 O)", "Bader_charge_e": -0.78}], "trapped_electrons": {"of_the_highest_filled_level": "Zn with 3 O has 20% (and gains 0.49 e), In with 4 O has 18% (and gains 0.62 e)", "closest_of_those_metals": "Zn–In at 2.56 Å, against 3.37 in the perfect film"}, "from_the_chosen_site_Å": 0.14, "film's_change": {"furthest_move": "Zn by 1.51 Å", "move_over_0.5_Å": "3 Zn, 2 O and 2 In", "bonds_broken": "1 In–O, 3 Ga–O and 4 Zn–O", "bonds_made": "3 In–O, 1 Ga–O and 4 Zn–O"}, "atoms_within_3.5_Å_xyz": "F 0.00 0.00 0.00; Zn -1.10 1.62 -0.06; In 0.27 -0.12 2.17; O -0.97 1.66 1.89; O 2.38 0.84 -1.17; O -1.79 -2.05 -0.88; Zn 2.77 -0.80 -0.11; Zn 1.09 0.46 -2.65; O 2.19 -0.83 1.73; Zn -0.14 -2.54 -1.51; O 0.31 2.97 -0.57; Ga 2.00 2.31 -0.16; O 1.79 -2.26 -1.07; O -0.07 -1.07 -2.96; O 1.77 2.03 1.64; O -1.34 -1.68 2.38; In -2.45 -0.56 -2.35", "its_own_atoms'_wavenumbers_cm⁻¹": [366, 299, 190], "trapped_electrons'_Kohn–Sham_level_from_the_conduction_edge_eV": {"r²SCAN": -0.28, "HSE06": -0.91, "DD-PBE0": -1.79, "HISS": -1.45}, "formation_energy_eV": {"r²SCAN": 0.59, "HSE06": 0.43, "DD-PBE0": 0.01, "HISS": 0.15}, "of_which_the_images'_correction_in_r²SCAN_eV": 0.1, "to_add_for_a_free_energy_eV": {"against": "1 bar of F₂ and 0.2 bar of O₂"}}], "between_the_charges'_forms_in_r²SCAN_Å": {"+1 and −1": 0.1}, "levels_from_the_conduction_edge_eV": {"(+1/−1)": {"r²SCAN": 0.97, "HSE06": 0.74, "DD-PBE0": 0.32, "HISS": 0.34}}, "stablest_of_these_charges_at_the_conduction_edge,_before_any_hop": {"r²SCAN": "+1", "HSE06": "+1", "DD-PBE0": "+1", "HISS": "+1"}, "those_methods_agree_on_it": true, "notes": ["At charge −1, in r²SCAN, the highest filled level lies over the conduction edge or within 0.3 eV of it, so in a larger cell the band may take its electrons.", "At charge −1, relaxing in HSE06 led to another structure, with a move of 1.2 Å, so that has no value.", "At charge −1, the film doesn't go back once the defect is undone, but in r²SCAN stays 0.11 eV over where it began.", "In r²SCAN, HSE06, DD-PBE0 and HISS it's a shallow donor here, unless the ion can leave its site behind, and this form at −1 is at most metastable."], "note_on_the_runs": "A run of rough relaxations has up to four, with the time of all and the steps of the longest.", "run_times": ["rough r²SCAN relaxations of a search, in our DFT code, 36 runs (162 atoms): 110 to 2,901 s each on 4 vCPUs (AMD EPYC, Intel Xeon).", "relaxations with a learned potential, and not DFT (162 atoms): 7 s on one shared H100.", "r²SCAN relaxation and single point, in our DFT code, 4 runs (162 atoms): 141 to 450 s each on 8 vCPUs (AMD EPYC, Intel Xeon).", "single points in HSE06, DD-PBE0, HISS, with the search for lower states, in our DFT code, 2 runs (162 atoms): 41 to 42 s each on one H100.", "HSE06 relaxation and single point, in our DFT code, 2 runs (162 atoms): 26 to 32 s each on one H100.", "r²SCAN force constants by finite differences, in our DFT code, 3 runs (162 atoms): 218 to 618 s each on 8 vCPUs (AMD EPYC, Intel Xeon).", "the molecule F₂ in each method, with its modes, in our DFT code (2 atoms): 385 s on 8 vCPUs (Intel Xeon).", "the molecule O₂ in each method, in our DFT code (2 atoms): 54 s on one H200.", "rough r²SCAN relaxations of a search, in our DFT code (162 atoms): 47 s on 8 vCPUs (AMD EPYC).", "single points in HSE06, DD-PBE0, HISS, with the search for lower states, in our DFT code (162 atoms): 48 s on one H200.", "HSE06 relaxation and single point, in our DFT code (162 atoms): 26 s on one H200.", "single points in r²SCAN, HSE06, DD-PBE0, HISS, with the search for lower states, in our DFT code (162 atoms): 102 s on one H200.", "single points in HSE06, with the search for lower states, in our DFT code (162 atoms): 33 s on one H200."]}